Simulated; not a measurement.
{"formula": "MgNiF6", "space_group": "R-3m", "property": "orbital make-up of the electronic states", "method": {"name": "r²SCAN+U+rVV10 (U = 2.4 eV on Ni), with Löwdin's projections of the states", "program": "our DFT code", "known_error": "In our tests on eleven compounds of Cr to Ni, VASP's U, which acts on other orbitals than our DFT code's, gave the d states 1 to 9 points more of the valence edge, in one made the lowest empty state another band's, and moved the d states' centre up by up to 0.4 eV and the anion's p down by up to 0.6 in the five where those were compared, while another choice of orbitals often changes a share by 10 to 60% of itself."}, "notes": ["Our DFT code projects the states on free atoms' orbitals, made orthogonal by Löwdin's method, and our own script averages over energy, so counts and shares are approximate.", "A shell's centre is the mean energy of the middle 80% of its filled states, over all its element's atoms, and its marks are the means around their 10% and 90% points. Its count includes its share of the bonds, so a formally empty shell has one too.", "What a shell has below the lowest energy that is counted, as in the 2s bands of N, O and F, is left out, so its count can be short.", "Energies are from the valence-band top, and states are counted down to −12 eV. A shell may have gaps between its marks, so its centre is a mean and needn't be a level. Weight in a distant band can pull a mark far out, and the centre too.", "The U lowers the filled states of the shell that it acts on and raises the empty ones, so these figures depend on its size.", "The shares of the highest filled and the lowest empty state are means over any states that are degenerate with them. Those within 0.3 eV can differ, since a flatter band nearby can outweigh that state.", "The rest of the states lies in shells that aren't named, such as most elements' outer s, or in no orbital, as between the atoms. Most metals' empty p shells aren't projected on, so their neighbours' counts and shares take in part of that weight.", "The remaining notes are on the crystal's structure and ground state.", "In a compound of low-spin Fe, Co or Ni without moments, the gap in r²SCAN+U+rVV10 can be too wide as well as too narrow."], "caution": "The crystal's structure or ground state is in some doubt; see the notes after the results.", "values": {"filled_shells": {"Ni 3d": {"electrons_per_atom": 7.7, "centre_eV": -3.27, "lower_mark_eV": -4.8, "upper_mark_eV": -0.5}, "F 2p": {"electrons_per_atom": 5.6, "centre_eV": -1.66, "lower_mark_eV": -4.1, "upper_mark_eV": -0.3}}, "shares_within_0.3_eV_of_the_valence_band_top_percent": {"F 2p": 90, "Ni 3d": 10}, "shares_within_0.3_eV_of_the_conduction_band_bottom_percent": {"Ni 3d": 55, "F 2p": 43, "the rest": 2}, "shares_of_the_highest_filled_state_percent": {"F 2p": 100}, "shares_of_the_lowest_empty_state_percent": {"Ni 3d": 58, "F 2p": 39, "the rest": 3}}, "structure": {"cell": {"a": 8.431, "c": 5.238}, "sites": [["Mg", "3a", 0, 0, 0], ["Ni", "3b", 0, 0, 0.5], ["F", "18h", 0.0944, 0.9056, 0.7141]], "relaxed_in": "r²SCAN+U+rVV10 (U = 2.4 eV on Ni)", "starting_structure": "a guess, made by putting other elements into another crystal's structure, and relaxing or resizing it with learned potentials"}, "ground_state": {"method": "r²SCAN+U+rVV10", "program": "our DFT code", "energy_above_hull_meV_per_atom": 149, "magnetic_order": "none"}, "notes_on_the_results": {"notes": ["The remaining notes are on the crystal's structure and ground state.", "The crystal lies 149 meV per atom above another structure of this formula, one from the Materials Project in space group R-3."]}, "run_times": {"this_property": ["Our DFT code, r²SCAN+U+rVV10 single point with density of states (8 atoms, 6×6×6 k-mesh, 13×13×13 k-mesh for the density of states): 7 s on 16 vCPUs (AMD EPYC)."]}}